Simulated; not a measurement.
{"step": "SiCl2* → SiCl* + Cl*", "face": "tetragonal MoSi₂(112)", "about": "Part of a network of reactions for the thermal atomic layer deposition of MoSi2 on itself. The slab was cut from the crystal at rev-vdW-DF2's lattice (a = 3.215, c = 7.867 Å), and is 8.3 Å thick, with its lowest 57% of atoms held and Si outermost. In rev-vdW-DF2 it had the lowest surface energy of 19 endings of 9 low-index faces that aren't polar, each in its smallest cell, at chemical potentials midway between those of the film's equilibria with its two neighbouring solids. In rev-vdW-DF2's tests of this slab with Cl, CO and an adatom, a finer k-mesh than the energies' moved an energy of adsorption by up to 0.02 eV (1.8%), a wider cell (where the site was the same) by 0.03 eV (2.3%), and more held layers by 0.09 eV (7.4%), where the percentages are of those energies' mean size. Its outer atoms shift off their symmetric places, in patterns that lie within 0.02 eV a cell of one another. The film is taken to be this form of the crystal, though it may grow in another, or be amorphous.", "method": "Plane-wave PAW DFT in our DFT code. rev-vdW-DF2 made the structures and vibrations, from starts that learned potentials proposed, and r²SCAN+rVV10, optB88-vdW and RPBE are single points on those structures. optB88-vdW is close kin to rev-vdW-DF2, so their agreement shows little, and RPBE has no dispersion, so it binds large fragments too weakly. A star marks what is adsorbed. Each fragment is alone in its cell on a clean face, where a film that grows is crowded and rough. Energies are electronic, with no zero-point energy unless they say so. The slab is Mo24Si60, with its lowest 48 atoms held, in a cell of 1.24 nm² by 25 Å, with a dipole correction. Its k-mesh is 2×2 shifted for structures and 3×3 for energies, which are extrapolated from a Gaussian smearing of 0.2 eV. Each energy had a search for lower electronic states. rev-vdW-DF2's also tested for a magnet, and the other methods have spin only where it found one. Wavenumbers are with the slab held still, so by the reduced mass the stretch of a bond to one of its atoms is too low, by up to about half where that atom is much the lighter. Reactants and products are each at their lowest found, and apart, from runs that aren't among those timed here. Free molecules and solids were relaxed in rev-vdW-DF2 too, in cells and meshes of their own, and each method has one cutoff for them and the slab. Atoms count as bonded within 1.22 times the sum of their covalent radii plus 0.1 Å, and hollows of different stacking aren't told apart.", "search": "The learned potential PET-MAD began 18 scans and 40 guesses with the bonds half made, and refined the lowest, which it also tried at 24 other places. Another learned potential climbed from 32 copies of the lowest tops. DFT tried 2 of the lowest paths, and a lower one may exist. Moves between sites and conformers are taken to be faster than the step. One calculator jumped between all these structures, which is the likely cause of any warning on its trajectory's energy.", "known_errors": ["Against 15 barriers of small molecules on Ru, Rh, Ir and NiAl, derived from measurements (three are those of functionals that match molecular beams, one of them RPBE), the mean absolute error was 0.41 eV (46% of the mean size) in rev-vdW-DF2, 0.50 (55%) in r²SCAN+rVV10, 0.35 (39%) in optB88-vdW and 0.16 (18%) in RPBE. On average rev-vdW-DF2 put the 7 from the gas 0.56 eV (77%) too low, the 5 splittings on the surface 0.29 eV (31%) too low and the 3 recombinations 0.28 eV (22%) too high. In rev-vdW-DF2, 29 differences between them of over 0.2 eV (0.87 on average) were 58% off, and 86% had the right sign. So rev-vdW-DF2 missed our pass mark (0.2 eV and 25%, with differences under 50% off and 85% right in sign). RPBE met it. Trends between faces are barely tested. No measured case had a halogen, a precursor or a large ligand, or was on Mo or a silicide.", "A random 162 steps were searched again on PET-MAD alone, about three times as hard and from another seed. In rev-vdW-DF2 its top was over 0.1 eV lower (about 14% of a typical barrier) in 24, and that much higher in 11. Only 10 of the lower ones were converged saddles that lead to the products, and those were at most 0.5 eV lower.", "As a test of the program alone, VASP made r²SCAN+rVV10 single points on the same structures for 1099 steps of smaller fragments without spin. Its barriers differed from our DFT code's by a mean 0.004 eV (0.6% of their mean size), and by at most 0.03."], "outcome": "The top is a saddle that was converged on DFT's forces, with a negative curvature along its mode. DFT relaxations from its two sides gave the structures before and after it. Those could stop at 0.05 eV/Å, so either may be a shelf and no true minimum.", "top_above_the_reactants_eV": {"rev-vdW-DF2": 0.29, "r²SCAN+rVV10": 0.37, "optB88-vdW": 0.32, "RPBE": 0.32, "range": "0.08 eV, 25% of their mean size (0.08 eV without RPBE)"}, "top_above_the_free_molecule_eV": {"rev-vdW-DF2": -1.85, "r²SCAN+rVV10": -2.14, "optB88-vdW": -1.79, "RPBE": -1.1, "range": "1.04 eV, 60% of their mean size (0.35 eV without RPBE)", "signs": "agree"}, "reaction_energy_eV": {"rev-vdW-DF2": -0.26, "r²SCAN+rVV10": -0.31, "optB88-vdW": -0.18, "RPBE": -0.37, "range": "0.19 eV, 68% of their mean size (0.13 eV without RPBE)", "signs": "agree"}, "rates": {"about": "By transition-state theory, at kT/h over the highest in free energy of the top and the two sides, with no tunnelling, diffusion or count of equivalent paths. Where two fragments meet, a constant is per site, and is to be multiplied by both coverages. The adsorbate's atoms vibrate harmonically on a rigid slab, with imaginary modes and those under 50 cm⁻¹ raised to that, which understates the entropy of what is loosely bound.", "°C": [200, 300, 400], "forward": {"rev-vdW-DF2_zero_point_change_to_the_top_eV": -0.02, "rev-vdW-DF2_prefactor_over_the_top_at_300_°C_per_s": "2.5e+12", "log10_rate_constant_per_s": {"rev-vdW-DF2": [9.4, 10.0, 10.4], "r²SCAN+rVV10": [8.6, 9.3, 9.8], "optB88-vdW": [9.1, 9.7, 10.1], "RPBE": [9.2, 9.7, 10.2], "range": [0.8, 0.7, 0.6], "range_without_RPBE": [0.8, 0.7, 0.6]}}, "backward": {"rev-vdW-DF2_zero_point_change_to_the_top_eV": 0.0, "rev-vdW-DF2_prefactor_over_the_top_at_300_°C_per_s": "1.6e+12", "log10_rate_constant_per_s": {"rev-vdW-DF2": [6.3, 7.3, 8.1], "r²SCAN+rVV10": [5.0, 6.3, 7.1], "optB88-vdW": [6.9, 7.8, 8.5], "RPBE": [4.9, 6.2, 7.1], "range": [2.0, 1.6, 1.4], "range_without_RPBE": [1.9, 1.5, 1.4]}}, "from_the_gas": {"about": "Of an ideal gas that is trapped at every collision, and then either leaves or takes this step, on 15 sites a nm².", "collisions_per_site_and_s_at_10_Pa": [8100.0, 7400.0, 6800.0], "log10_chance_per_collision": {"rev-vdW-DF2": [0.0, 0.0, 0.0], "r²SCAN+rVV10": [0.0, 0.0, 0.0], "optB88-vdW": [0.0, 0.0, 0.0], "RPBE": [0.0, 0.0, 0.0], "range": [0.0, 0.0, 0.0], "range_without_RPBE": [0.0, 0.0, 0.0]}}}, "in_rev-vdW-DF2": {"apart": {"SiCl2*": "Si to 1 Mo and 1 Si", "Cl*": "Cl to 1 Si", "SiCl*": "Si to 1 Mo and 4 Si"}, "along_the_path": {"before": {"eV_against_the_top_on_the_structures_mesh": -0.27, "parting_Cl1–Si2_Å": 2.11, "bonded": "Si to 1 Mo and 1 Si"}, "top": {"eV_against_the_top_on_the_structures_mesh": 0.0, "parting_Cl1–Si2_Å": 2.32, "bonded": "Cl to 1 Si; Si to 1 Mo and 2 Si"}, "after": {"eV_against_the_top_on_the_structures_mesh": -0.6, "parting_Cl1–Si2_Å": 3.71, "bonded": "Cl to 1 Si; Si to 1 Mo and 2 Si"}}, "at_the_top": {"bonds_to_the_slab_Å": {"Cl1–Si(s)": [2.52], "Si2–Si(s)": [2.37, 2.76], "Si2–Mo(s)": [2.48]}, "own_bonds_Å": {"Cl1–Si2": 2.32, "Si2–Cl3": 2.1}, "bader_charge_e": -0.4, "bader_charges_e": {"Cl1": -0.65, "Si2": 0.98, "Cl3": -0.73}, "work_function_eV": {"clean": 4.58, "with_it": 4.8}, "d_band_centre_of_the_bonded_atoms_when_clean_eV": -0.28, "largest_move_of_a_slab_atom_Å": 0.42, "wavenumbers_cm-1": "59i 53 68 127 144 208 267 306 501", "structure_Å": "Cl1 0.00 0.00 2.30; Si2 0.35 2.05 1.28; Cl3 -0.85 3.13 2.62; Si(s) -0.94 -0.30 -0.02; Mo(s) 0.24 1.57 -1.15; Si(s) -0.55 3.94 -0.52; Si(s) 2.33 2.92 0.29"}}, "notes": ["No barrier was sought between the gas and its adsorbed state."], "doubts": ["Some of these results are doubtful; see the notes after them."], "notes_on_the_results": {"doubts": ["SiCl* moves distant atoms of the slab by up to 0.44 Å, so its energy may include a change of the face itself."]}, "run_times": ["a search for a fragment's poses with the learned potential PET-MAD (87 atoms): 510 s on 16 vCPUs (AMD EPYC).", "a search for a step's saddles with the learned potential PET-MAD (87 atoms): 1,209 s on 16 vCPUs (AMD EPYC).", "rev-vdW-DF2 search for a saddle and its ends in our DFT code, with the learned potential PET-MAD choosing the steps (87 atoms): 459 s on 16 vCPUs (AMD EPYC).", "rev-vdW-DF2 relaxation of a slab in our DFT code (84 atoms): 23 s on 16 vCPUs (AMD EPYC).", "rev-vdW-DF2 single point on a slab in our DFT code, with a search for lower electronic states, 3 runs (84 to 87 atoms): 16 to 214 s each on 16 vCPUs (AMD EPYC).", "r²SCAN+rVV10 single point on a slab in our DFT code, with a search for lower electronic states, 2 runs (84 to 87 atoms): 92 to 133 s each on 16 vCPUs (AMD EPYC).", "optB88-vdW single point on a slab in our DFT code, with a search for lower electronic states, 2 runs (84 to 87 atoms): 29 to 46 s each on 16 vCPUs (AMD EPYC).", "RPBE single point on a slab in our DFT code, with a search for lower electronic states, 2 runs (84 to 87 atoms): 36 to 41 s each on 16 vCPUs (AMD EPYC).", "searches for saddles and their ends with a learned potential, and not DFT (87 atoms): 23 s on one shared H100.", "rev-vdW-DF2 force constants of an adsorbate by finite differences in our DFT code (87 atoms): 390 s on 16 vCPUs (AMD EPYC)."]}